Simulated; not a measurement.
{"material": "amorphous SiO₂/largely crystalline HfO₂ with an oxide layer of Ce, at 3.6×10¹⁴ cations/cm²", "family": "thinner and thicker dipole layers between amorphous silica and largely crystalline hafnia", "design": {"dopant": "Ce", "codopant": null, "share": 50, "cations": 4}, "added_cations_1e14_per_cm2": {"Ce": 3.63}, "method": "Learned potentials made this structure. NEP89 quenched the two films, and PET-MAD relaxed them, and then, with every mass set to 25 u, melted the middle of the stack at 5000 K, held it at 3200 K for 4.5 ps, cooled it to 1400 K in 9 ps and then to 100 K, and relaxed it. r²SCAN at 500 eV (PAW, Γ point, dipole correction) then relaxed it for up to 12 steps, towards 0.12 eV/Å. Atoms tagged 0 stayed where the potentials put them, and those tagged 2 moved as one body. The undoped stacks' and crystalline oxides' values were calculated beforehand in the DFT code, with the same PAW files. A threshold shift is the vacuum step of a blank, which is the same stack with a layer of HfO₂, less this stack's. The blank's layer has as many cations as this one. What HSE06 adds to the blank is taken from a blank with eight. No cell was tested for whether bonds still join the silica to the hafnia.", "check_against_measurements": "At this dose the method failed its check. With La, Al and Y, mean shifts from the blank were 0.165 V off, where predicting no shift gives 0.166, though the three came out in the measured order. From the stack with no layer, which wasn't the check's zero, they were 0.05 V off. The measured values were interpolated or scaled from other doses, and the other elements and quantities are unchecked at this one. No measured shift was compared for Ce.", "limits": "There is no silicon channel, gate metal or fixed charge, and the layer was put at the interface by hand. The potentials have no explicit long-range electrostatics. PET-MAD's energies favour large dipoles more than r²SCAN's do, so it probably exaggerates differences between layers. The slab's free faces can set its gap. The melt's height is fixed by an assumed volume for each oxide, which the added thickness mostly repeats.", "note": "This is one small glass. Its step scatters from glass to glass by 0.6 to 1.2 V, depending on the layer, so only the mean of many is a prediction. A state's shares are as the DFT code divides it among the atoms, and another division would give other shares.", "zero_of_the_shifts": "The blank only adds HfO₂ to HfO₂, which should shift nothing, yet its vacuum step lies 0.21 ± 0.05 V from that of the stack with no layer, for an unknown cause. So the zero of these shifts is unsure by about that much, and those from the blank were mostly more negative than the measured ones.", "threshold_shift_of_all_cells_V": {"mean": -0.343, "standard_error": 0.061, "cells": 125, "mean_from_the_stack_with_no_layer": -0.133}, "r2SCAN": {"vacuum_step_hafnia_less_silica_eV": -1.993, "slab_gap_eV": 1.486, "highest_filled_state_shares": {"O": 0.91, "Si": 0.02, "Hf": 0.01, "Ce": 0.05}, "lowest_empty_state_shares": {"O": 0.05, "Si": 0.0, "Hf": 0.0, "Ce": 0.95}, "threshold_shift_V": 1.33, "largest_force_left_eV_per_angstrom": 0.268, "dopants": {"Ce": {"effective_coordination_number": 5.34, "oxygen_bond_angstrom": 2.244, "share_of_its_oxygens_on_Si": 0.25, "share_of_its_oxygens_on_Hf": 0.7}}, "Si_O_Si_bridges": 41, "oxygens_on_one_Si": 14, "O_O_bonds": 0}, "structure_from_the_learned_potentials": {"cell_angstrom": [10.5, 10.5, 28.0], "elements": "O O O O O O O O O Si O O Si Si O Si Si Si O O O O O O O Si O O O O O Si O O O O O O O O O O Si Si Si O Si O O O Si O O O Si Si O O Si Si Si O Si O Si Si O O Si O Si Si O Hf O O Hf Hf Hf O O Hf Hf O O O O Hf O O O O Hf Hf Hf Hf Hf O O O O Hf Hf O O O Hf O Hf O O O Hf Hf O O Hf O O Hf O Hf O O O Hf Hf O O O O O O Hf O O O O O O O O O O O Ce O Ce O Ce O O O Ce O O", "tags": "011011101101010001010010001001110010000111001101111111010001000001001111211122121221111211221111112221122222122211212222221212211111221222121111111111111111", "positions_angstrom": [[2.528, 2.356, 7.796], [7.008, 2.605, 18.958], [9.2, 8.039, 10.314], [9.384, 2.866, 5.523], [4.24, 7.466, 15.36], [3.515, 4.73, 11.199], [5.52, 4.241, 9.466], [5.701, 1.542, 8.181], [4.702, 2.308, 10.724], [1.888, 7.894, 9.961], [9.777, 0.232, 5.793], [7.157, 6.7, 9.718], [1.121, 2.605, 8.57], [0.278, 2.832, 11.544], [4.651, 5.591, 5.253], [5.046, 5.304, 8.408], [5.757, 1.38, 6.568], [9.822, 9.424, 9.805], [10.267, 6.33, 7.609], [9.193, 3.17, 11.63], [6.161, 8.542, 7.911], [0.676, 4.146, 8.413], [6.744, 9.127, 14.997], [8.3, 8.687, 6.241], [2.06, 7.514, 8.394], [2.782, 2.344, 6.177], [0.613, 1.833, 12.779], [6.246, 7.569, 5.468], [6.214, 5.723, 7.376], [5.711, 8.597, 10.578], [0.903, 9.19, 10.016], [8.518, 6.608, 10.58], [2.756, 3.814, 5.489], [6.211, 10.37, 6.094], [6.731, 0.66, 10.423], [10.495, 1.789, 7.728], [9.468, 9.701, 8.247], [2.093, 6.323, 6.084], [4.251, 1.66, 5.955], [4.226, 0.027, 9.785], [0.938, 2.234, 10.146], [3.146, 8.375, 10.825], [6.706, 8.83, 6.414], [8.045, 3.649, 6.11], [0.739, 1.96, 14.395], [5.341, 2.409, 14.048], [3.29, 5.213, 6.072], [8.363, 6.446, 12.194], [9.215, 2.814, 17.586], [4.677, 6.716, 9.123], [4.894, 3.906, 10.929], [6.01, 4.25, 12.024], [7.532, 9.407, 12.428], [6.468, 6.466, 14.217], [1.117, 7.121, 7.123], [7.831, 0.279, 11.561], [1.428, 1.684, 5.528], [7.371, 4.934, 5.281], [9.78, 4.975, 8.375], [2.1, 5.393, 11.691], [6.162, 5.963, 5.77], [6.855, 2.518, 6.133], [9.676, 9.382, 6.677], [8.59, 4.231, 7.549], [10.389, 1.69, 6.097], [5.963, 7.686, 9.288], [3.717, 4.89, 7.602], [0.492, 8.458, 6.431], [5.291, 6.161, 15.252], [9.311, 5.383, 9.864], [5.355, 1.19, 9.729], [4.357, 9.404, 10.953], [3.567, 9.108, 22.747], [0.106, 4.029, 16.81], [0.125, 5.407, 19.085], [0.301, 0.53, 15.017], [1.818, 2.708, 22.316], [1.818, 7.956, 22.314], [2.472, 6.464, 15.014], [7.069, 6.667, 22.683], [4.506, 10.002, 12.439], [3.567, 5.292, 21.216], [5.318, 7.956, 22.315], [6.77, 1.046, 16.843], [7.585, 1.357, 12.777], [5.821, 5.884, 16.755], [7.376, 3.836, 15.178], [0.071, 0.043, 21.216], [0.094, 7.809, 17.87], [10.364, 3.24, 14.995], [0.065, 3.858, 22.74], [5.316, 9.423, 20.927], [1.784, 1.211, 18.572], [5.489, 1.33, 18.487], [4.035, 2.75, 15.443], [0.085, 9.352, 16.087], [7.869, 7.862, 13.673], [7.463, 7.92, 18.034], [0.068, 6.669, 22.683], [3.569, 1.418, 22.689], [1.818, 4.172, 20.925], [7.132, 9.563, 16.906], [3.404, 9.335, 16.457], [8.82, 9.427, 20.923], [1.82, 1.445, 20.735], [8.821, 6.698, 20.729], [8.818, 2.706, 22.309], [0.069, 9.11, 22.741], [8.659, 1.21, 18.577], [7.065, 3.856, 22.736], [5.314, 1.444, 20.729], [7.069, 1.417, 22.68], [8.969, 6.673, 18.517], [1.761, 6.58, 18.529], [5.318, 6.695, 20.731], [9.365, 8.243, 14.899], [5.316, 2.706, 22.31], [8.817, 4.175, 20.922], [8.823, 1.447, 20.727], [0.067, 5.292, 21.214], [1.82, 6.694, 20.731], [7.068, 0.04, 21.214], [0.017, 0.513, 19.154], [3.568, 3.859, 22.742], [1.84, 8.34, 15.393], [7.067, 5.292, 21.214], [3.568, 0.041, 21.22], [4.815, 2.849, 17.296], [1.536, 2.89, 17.655], [9.012, 5.381, 16.99], [3.548, 5.666, 19.076], [3.632, 0.552, 19.041], [1.821, 9.42, 20.923], [8.819, 7.959, 22.311], [5.194, 9.282, 17.498], [3.568, 6.667, 22.686], [0.068, 1.417, 22.686], [5.315, 4.173, 20.92], [9.064, 10.204, 17.155], [7.068, 9.108, 22.74], [4.142, 0.541, 15.559], [3.099, 7.954, 17.959], [1.561, 5.612, 16.609], [1.032, 4.226, 11.835], [7.05, 0.005, 19.117], [5.764, 0.352, 13.906], [2.201, 6.085, 13.155], [5.246, 7.101, 18.525], [7.135, 5.529, 19.064], [7.16, 3.991, 17.282], [9.24, 0.106, 10.768], [4.127, 4.986, 15.022], [1.774, 10.292, 17.141], [7.696, 3.676, 13.125], [2.251, 2.447, 14.767], [1.474, 6.503, 10.684]]}, "structure_after_r2SCAN": {"cell_angstrom": [10.5, 10.5, 28.0], "elements": "O O O O O O O O O Si O O Si Si O Si Si Si O O O O O O O Si O O O O O Si O O O O O O O O O O Si Si Si O Si O O O Si O O O Si Si O O Si Si Si O Si O Si Si O O Si O Si Si O Hf O O Hf Hf Hf O O Hf Hf O O O O Hf O O O O Hf Hf Hf Hf Hf O O O O Hf Hf O O O Hf O Hf O O O Hf Hf O O Hf O O Hf O Hf O O O Hf Hf O O O O O O Hf O O O O O O O O O O O Ce O Ce O Ce O O O Ce O O", "tags": "011011101101010001010010001001110010000111001101111111010001000001001111211122121221111211221111112221122222122211212222221212211111221222121111111111111111", "positions_angstrom": [[2.528, 2.356, 7.796], [7.461, 2.139, 18.62], [9.298, 8.024, 10.317], [9.384, 2.866, 5.523], [4.575, 7.177, 15.317], [3.469, 4.599, 10.979], [5.57, 4.211, 9.421], [5.701, 1.542, 8.181], [4.79, 2.231, 10.701], [1.944, 7.887, 9.967], [9.777, 0.232, 5.793], [7.235, 6.723, 9.64], [1.121, 2.605, 8.57], [0.329, 2.758, 11.476], [4.651, 5.591, 5.253], [5.046, 5.304, 8.408], [5.757, 1.38, 6.568], [9.895, 9.418, 9.783], [10.267, 6.33, 7.609], [9.25, 3.089, 11.496], [6.161, 8.542, 7.911], [0.676, 4.146, 8.413], [6.743, 8.814, 14.816], [8.3, 8.687, 6.241], [2.06, 7.514, 8.394], [2.782, 2.344, 6.177], [0.65, 1.669, 12.62], [6.246, 7.569, 5.468], [6.214, 5.723, 7.376], [5.765, 8.523, 10.632], [0.974, 9.198, 10.007], [8.579, 6.607, 10.509], [2.756, 3.814, 5.489], [6.211, 10.37, 6.094], [6.817, 0.562, 10.336], [10.495, 1.789, 7.728], [9.468, 9.701, 8.247], [2.093, 6.323, 6.084], [4.251, 1.66, 5.955], [4.299, -0.058, 9.822], [1.028, 2.184, 10.115], [3.186, 8.354, 10.88], [6.706, 8.83, 6.414], [8.045, 3.649, 6.11], [1.076, 1.699, 14.178], [5.541, 2.315, 14.244], [3.29, 5.213, 6.072], [8.427, 6.355, 12.105], [9.758, 2.48, 17.464], [4.708, 6.702, 9.159], [4.894, 3.833, 10.846], [5.912, 4.217, 12.017], [7.694, 9.372, 12.398], [6.735, 6.141, 14.074], [1.117, 7.121, 7.123], [7.906, 0.241, 11.496], [1.428, 1.684, 5.528], [7.371, 4.934, 5.281], [9.78, 4.975, 8.375], [2.129, 5.303, 11.572], [6.162, 5.963, 5.77], [6.855, 2.518, 6.133], [9.676, 9.382, 6.677], [8.59, 4.231, 7.549], [10.389, 1.69, 6.097], [5.994, 7.681, 9.284], [3.717, 4.89, 7.602], [0.492, 8.458, 6.431], [5.575, 5.854, 15.131], [9.341, 5.344, 9.868], [5.415, 1.107, 9.71], [4.43, 9.36, 11.036], [4.032, 8.728, 22.49], [0.562, 3.751, 16.705], [0.596, 4.991, 18.82], [0.638, 0.251, 14.787], [2.283, 2.327, 22.06], [2.283, 7.576, 22.057], [2.798, 6.214, 14.862], [7.534, 6.287, 22.426], [4.657, 9.972, 12.51], [4.032, 4.912, 20.959], [5.783, 7.575, 22.058], [7.103, 0.603, 16.385], [7.632, 1.349, 12.668], [6.189, 5.503, 16.581], [7.873, 3.548, 14.964], [0.536, -0.337, 20.959], [0.512, 7.461, 17.742], [10.876, 2.99, 14.924], [0.53, 3.478, 22.483], [5.781, 9.043, 20.67], [2.261, 0.92, 18.317], [5.91, 0.858, 18.096], [4.104, 2.549, 15.546], [0.478, 9.126, 15.87], [7.962, 7.753, 13.558], [7.888, 7.524, 17.764], [0.534, 6.288, 22.426], [4.034, 1.038, 22.432], [2.283, 3.792, 20.668], [7.64, 9.151, 16.6], [3.806, 9.032, 16.385], [9.285, 9.046, 20.666], [2.285, 1.065, 20.478], [9.286, 6.317, 20.472], [9.283, 2.325, 22.052], [0.534, 8.73, 22.484], [9.15, 0.866, 18.393], [7.53, 3.476, 22.479], [5.779, 1.064, 20.472], [7.534, 1.036, 22.423], [9.394, 6.308, 18.281], [2.18, 6.301, 18.334], [5.783, 6.314, 20.474], [9.358, 8.15, 14.925], [5.781, 2.326, 22.053], [9.282, 3.795, 20.665], [9.288, 1.067, 20.47], [0.532, 4.911, 20.958], [2.285, 6.314, 20.474], [7.533, -0.34, 20.957], [0.516, 0.214, 18.933], [4.033, 3.479, 22.485], [2.196, 8.084, 15.252], [7.532, 4.912, 20.957], [4.033, -0.339, 20.963], [5.292, 2.579, 17.221], [2.263, 2.535, 17.163], [9.446, 5.054, 16.749], [4.004, 5.344, 18.811], [4.051, 0.138, 18.761], [2.286, 9.04, 20.666], [9.284, 7.578, 22.054], [5.68, 8.956, 17.322], [4.032, 6.287, 22.429], [0.533, 1.037, 22.429], [5.78, 3.793, 20.663], [9.501, 9.916, 16.987], [7.533, 8.728, 22.483], [4.407, 0.394, 15.769], [3.518, 7.726, 17.909], [1.975, 5.337, 16.454], [1.037, 4.167, 11.834], [7.529, -0.374, 18.814], [6.024, 0.325, 13.987], [2.414, 5.961, 13.023], [5.682, 6.773, 18.311], [7.59, 5.148, 18.83], [7.553, 3.618, 17.058], [9.332, 0.106, 10.739], [4.366, 4.737, 14.917], [2.088, 9.952, 16.978], [7.752, 3.718, 12.918], [2.657, 2.016, 14.321], [1.498, 6.476, 10.651]]}, "run_times": ["melt and quench of 2 cells with the learned potential PET-MAD, 64 runs (156 atoms): 2,606 to 5,207 s each on 4 vCPUs (AMD EPYC, Intel Xeon).", "r²SCAN relaxation, 128 runs (156 atoms): 310 to 4,120 s each on 16 vCPUs (AMD EPYC, Intel Xeon).", "HSE06 single point, 4 runs (156 atoms): 414 to 1,351 s each on 16 vCPUs (AMD EPYC)."]}